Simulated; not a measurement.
{"formula": "CaYPuO6", "space_group": "P-31c", "property": "effective masses", "method": {"name": "r²SCAN without spin–orbit coupling or phonons, as the bare bands' conductivity masses, averaged over each edge's carriers at 300 K", "program": "The DFT code and BoltzTraP2 26.3.1"}, "notes": ["A carrier's mass is the harmonic mean over directions.", "The distance to the next band is the least at one k-point, among the states within 0.1 eV of the edge.", "A density-of-states mass is that of one band with both spins which would hold as many carriers.", "The moments are held in their order, which a real crystal may have lost at 300 K. Another order, even of nearly the same energy, can halve or double a heavy mass.", "In reality an actinide's 5f bands are much changed by spin–orbit coupling and by correlation, which are left out, so the figures for any edge that is made of them are only a rough guide.", "The remaining notes are on the crystal's structure and ground state.", "A partly filled 5f shell has several states in r²SCAN, and a calculation can end in one that is up to 0.1 eV per atom above the lowest, with another gap and another ranking of the magnetic orders.", "r²SCAN puts the filled 5f levels of plutonium too high and the empty ones too low, so the real gap may be much wider than r²SCAN's, as it was by 1.5 to 2 eV in our tests of three dioxides.", "With spin–orbit coupling a gap in r²SCAN is usually too narrow, so it needn't be nearer the real one than the gap without.", "r²SCAN can choose the wrong magnetic order, or give one to a crystal that really has none."], "caution": "Some of these results are doubtful; see the notes after them.", "structure": {"cell": {"a": 5.723, "c": 9.381}, "sites": [["Ca", "2b", 0, 0, 0], ["Y", "2c", "1/3", "2/3", 0.25], ["Pu", "2d", "2/3", "1/3", 0.25], ["O", "12i", 0.0341, 0.3749, 0.6363]], "relaxed_in": "r²SCAN", "starting_structure": "a calculated one from the Alexandria database"}, "values": {"electron_mass_mₑ": 20, "electron_masses_by_direction_mₑ": {"in the ab plane": 16, "along c": 35}, "electron_density_of_states_mass_mₑ": 14, "effective_density_of_conduction_states_at_300_K_per_cm3": 1.4e+21, "conduction_bottom_at": "Γ", "distance_to_the_next_conduction_band_of_its_spin_eV": 0.0, "distance_to_the_conduction_bottom_of_the_other_spin_eV": 0.14, "hole_mass_mₑ": 5.0, "hole_masses_by_direction_mₑ": {"in the ab plane": 12, "along c": 2.3}, "hole_density_of_states_mass_mₑ": 4.3, "effective_density_of_valence_states_at_300_K_per_cm3": 2.3e+20, "valence_top_at": "Γ", "distance_to_the_next_valence_band_of_its_spin_eV": 0.1, "distance_to_the_valence_top_of_the_other_spin_eV": 0.12}, "ground_state": {"method": "r²SCAN", "program": "dft", "energy_above_hull_meV_per_atom": 83, "magnetic_order": "ferromagnetic", "kind_of_order_is_decided_in_this_method": false}, "notes_on_the_results": {"notes": ["HSE06 puts the conduction bottom at M, so the electrons' masses may differ from these.", "The remaining notes are on the crystal's structure and ground state.", "The ground state's moments on plutonium are the spins alone, without the orbital moments that spin–orbit coupling brings. The real moments on plutonium, and their order, may be quite different, or they may vanish.", "The magnetic order is undecided, since the lowest states are too close to rank with confidence.", "The gap depends on the order: in r²SCAN and on the same k-points, another state, with opposed spins and no net moment, has a gap that is 0.09 eV wider."], "on_the_method": {"known_error": "We have no test on magnets or on bands as narrow as its electrons' and holes', whose masses depend strongly on the functional, and whose real carriers often hop as small polarons."}}, "run_times": {"this_property": ["r²SCAN single point with band energies, 5 runs (18 atoms, 196 k-points, spin-polarised): from 30 s (bands at 32 k-points) to 1.8 min (bands at 172 k-points) on 16 vCPUs (Intel Xeon), summing to 5.7 min.", "BoltzTraP2, band interpolation and Boltzmann transport (18 atoms, 26 bands, 247 irreducible k-points): 14 s on 4 vCPUs (AMD EPYC).", "Together these used 92 vCPU-minutes."]}}